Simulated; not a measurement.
{"formula": "ZrNb2P", "space_group": "Cmcm", "property": "Bader charges", "method": {"name": "r²SCAN, with Bader's analysis of the density", "program": "our DFT code", "known_error": "In our tests on over 100 crystals, our DFT code's and VASP's mean charges of an element differed by 0.01 e in the median, and by about 0.3 e at most, in perchlorates, where our DFT code's match a calculation with all the electrons."}, "notes": ["A Bader charge is not an oxidation state: in a salt it's usually smaller, and in an alloy it also counts how the atoms share the space.", "Our own script averages the atoms' charges, and gives any maximum of the density on a bond between two like atoms of a non-metal or metalloid to those atoms.", "Electrons between the atoms, as in an electride, count as an atom's unless the density has a maximum there."], "values": {"mean_charges_e": {"Zr": 1.24, "Nb": 0.27, "P": -1.79}, "mean_basin_volumes_Å3": {"Zr": 15.7, "Nb": 18.2, "P": 18.8}}, "structure": {"cell": {"a": 3.536, "b": 9.983, "c": 8.027}, "sites": [["Zr", "4c", 0, 0.0416, 0.25], ["Nb", "8f", 0, 0.3497, 0.0535], ["P", "4c", 0, 0.7549, 0.25]], "relaxed_in": "r²SCAN", "starting_structure": "a calculated one from the Alexandria database"}, "ground_state": {"method": "r²SCAN", "program": "our DFT code", "energy_above_hull_meV_per_atom": 31, "magnetic_order": "none"}, "repeats": [{"of": "Bader's analysis", "report": ["The program critic2 divided VASP's r²SCAN density of our DFT code's structure among the atoms by Bader's method.", "Bader charges, in e, as each element's mean: Zr +1.22, Nb +0.27 and P −1.75."]}], "run_times": {"this_property": ["Our DFT code, r²SCAN single point with Bader charges (8 atoms, 600 k-points): 26 s on 4 vCPUs (AMD EPYC)."]}}